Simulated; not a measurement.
{"formula": "Cd(H2PO3)2·H2O", "space_group": "P-1", "property": "surface energy and band edges", "of": {"face": "(1 -1 0)", "termination": "H (out of HO), with H at 0.20 Å, O (out of HO) at 0.77 Å and O at 1.02 Å beneath it as cut"}, "method": {"name": "r²SCAN+rVV10 on a slab, with HSE06 for the band edges that are marked so", "program": "dft", "known_error": "In our tests on ten faces, ionisation energies were on average 0.4 eV off in HSE06 and 0.8 in r²SCAN, and up to 1.1 and 1.7 too low (MgO), and seven faces' affinities 0.3 and 0.4 eV off on average, and up to 0.9 and 1.2; the surface energy is untested."}, "notes": ["Layers, chains or molecules can stay where the learned potential left them, with forces under the limit, so the outer atoms' moves are unsure.", "The cut isn't flat, but goes round some atoms.", "The slab is bare and stoichiometric. A learned potential (PET-OMat) chose its cut and starting positions, from which r²SCAN+rVV10 relaxed it, with its middle held. A reconstruction may have been missed.", "The remaining notes are on the crystal's structure and ground state.", "The gap in r²SCAN+rVV10 is typically 20 to 30% too narrow, by our tests."], "caution": "Some of these results are doubtful; see the notes after them.", "structure": {"cell": {"a": 6.739, "b": 7.369, "c": 7.902, "alpha": 113.59, "beta": 111, "gamma": 94.9}, "sites": [["Cd", "2i", 0.0706, 0.2651, 0.3712], ["H", "2i", 0.1368, 0.8435, 0.0646], ["H", "2i", 0.1357, 0.4377, 0.9404], ["H", "2i", 0.31, 0.7698, 0.9758], ["H", "2i", 0.3714, 0.9501, 0.5994], ["H", "2i", 0.3944, 0.2551, 0.1264], ["H", "2i", 0.4841, 0.3104, 0.6987], ["P", "2i", 0.188, 0.2582, 0.8401], ["P", "2i", 0.3888, 0.7477, 0.5311], ["O", "2i", -0.0018, 0.0799, 0.7678], ["O", "2i", 0.1577, 0.7758, 0.9397], ["O", "2i", 0.1908, 0.6217, 0.5213], ["O", "2i", 0.2508, 0.2716, 0.6788], ["O", "2i", 0.3686, 0.6744, 0.3094], ["O", "2i", 0.3888, 0.2529, 0.3262], ["O", "2i", 0.4083, 0.2571, 0.0043]], "relaxed_in": "r²SCAN+rVV10", "starting_structure": "a measured one from the Crystallography Open Database", "slab": {"atoms": 128, "thickness_A": 20.7, "surface_cell": {"a": 7.9, "b": 8.3, "gamma": 107.8}}}, "values": {"surface_energy_J_per_m2": 0.3, "ionisation_energy_eV": 7.67, "electron_affinity_eV": 1.91, "ionisation_energy_hse06_eV": 8.43, "electron_affinity_hse06_eV": 1.45, "gap_at_face_eV": 5.77, "tensile_surface_stress_averaged_over_directions_N_per_m": 0.2, "outer_atoms_move_out_from_slab_middle_A": {"H": 0.08}}, "ground_state": {"method": "r²SCAN+rVV10", "program": "dft", "energy_above_hull_meV_per_atom": 9, "magnetic_order": "none"}, "notes_on_the_results": {"notes": ["Relaxing moves H atoms by up to 1.2 Å, so the values are of a face that has rearranged, and may no longer end as it was cut.", "The cut breaks 3.2 Cd–O (2.30 Å) bonds per nm², besides 3.2 H···O (1.88 Å) hydrogen bonds, for the two new faces together."]}, "run_times": {"this_property": ["The learned potential PET-OMat, first guess at the structure, which DFT may not use (32 atoms): 18 s on 4 vCPUs (Intel Xeon).", "The learned potential PET-OMat, screening and relaxations of candidate slabs, 4 runs: from 4.9 min (at most 200 atoms, 1 face) to 22 min (at most 128 atoms, 17 faces) on 16 vCPUs, summing to 38 min.", "r²SCAN+rVV10 relaxation in a fixed cell, 8 runs (cell with vacuum): from 42 s (64 atoms, 9 k-points, 9 steps) to 2.5 min (192 atoms, 6 k-points, 10 steps) on 16 vCPUs, summing to 9.2 min.", "r²SCAN+rVV10 single point, 15 runs: from 5 s (32 atoms, 36 k-points) to 62 s (192 atoms, 6 k-points, cell with vacuum) on 16 vCPUs (AMD EPYC), summing to 5.1 min.", "r²SCAN+rVV10 single point with band energies, 5 runs: from 6 s (32 atoms, 3×3×3 k-mesh, bands at 1 k-point) to 2.5 min (192 atoms, 6 k-points, bands at 17 k-points, cell with vacuum) on 16 vCPUs (AMD EPYC), summing to 5.3 min.", "HSE06 single point with band energies (32 atoms, 3×3×3 k-mesh, bands at 3 k-points): 33 s on 16 vCPUs (AMD EPYC).", "HSE06 single point, 4 runs (cell with vacuum): from 28 s (64 atoms, 4 k-points) to 4.3 min (128 atoms, 2 k-points) on 16 vCPUs (AMD EPYC), summing to 7.5 min.", "Together these used 18 vCPU-hours.", "These runs were for 4 cuts of its faces together."]}}